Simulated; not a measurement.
{"formula": "ScAu", "space_group": "Pm-3m", "property": "dilute substitutional solute", "of": {"solute": "Al"}, "method": {"name": "r²SCAN supercell, relaxed in a fixed cell and corrected for its strain", "program": "dft", "known_error": "In pure non-magnetic metals, plain r²SCAN missed 22 measured heats of solution by 0.13 eV on average and up to 0.5, 32 changes of volume by 0.6 Å³ and up to 3.8, with transition metals' the worst, and 18 bindings with a vacancy by 0.07 eV and up to 0.2, and all three heats at saturation were 0.3 to 0.7 eV too high; no compound was checked."}, "notes": ["One atom of Al took the place of one of Au or Sc in a supercell of 54 atoms that repeats every 10.2 Å, and the atoms were relaxed in the fixed cell. Each of two unlike sites was calculated.", "The values leave out spin–orbit coupling."], "values": {"replaces": "Au", "heat_of_solution_from_its_element_eV": -0.79, "chemical_potential_of_the_replaced_atom_for_that_heat_from_its_element_eV": -1.28, "heat_of_solution_at_saturation_eV": -0.03, "change_of_volume_Å3_per_solute_atom": 0.2, "strongest_binding_with_a_neighbouring_vacancy_that_is_not_rare_at_that_chemical_potential_eV": -0.11, "that_vacancy_is_of": "Au"}, "structure": {"cell": {"a": 3.384}, "sites": [["Sc", "1a", 0, 0, 0], ["Au", "1b", 0.5, 0.5, 0.5]], "relaxed_in": "r²SCAN", "starting_structure": "a measured one from the Crystallography Open Database"}, "ground_state": {"method": "r²SCAN", "program": "dft", "energy_above_hull_meV_per_atom": 0, "magnetic_order": "none"}, "notes_on_the_results": {"notes": ["Its heat of solution on Au is −0.79 eV, counted from fcc Al (space group Fm-3m), so dissolving it gives off heat. That is for the growth of the host that favours the solute most, with a chemical potential, counted from the element at 0 K, of −1.28 eV for Au, in equilibrium with solid Sc₂Au from the Materials Project. The heat would be −0.22 eV on Sc, in the growth that favours each. So those differences needn't be site preferences. The Al prefers the site of Au to that of Sc by 0.94 eV where the host is grown poorest in Au, and the site of Au to that of Sc by 0.21 eV where it is poorest in Sc. At saturation the heat on Au is −0.03 eV, with chemical potentials, counted from the elements at 0 K, of −0.76 eV for Al and −1.28 eV for Au, in equilibrium with solid Sc₂Au from the Materials Project and solid ScAuAl from the Materials Project. With little or no cost even then, it may dissolve far beyond the dilute limit, or form a compound that isn't listed.", "With the Al on Au, relaxing moves the nearest atoms: 8 Sc by 0.06 Å outwards; 6 Au by 0.24 Å inwards. The Al stays on the site, and as nearest neighbours has 8 Sc at 2.99 Å and 6 Au at 3.15 Å. By the cell's stress and the host's bulk modulus, each atom of Al would hardly change the crystal's volume, by 0.2 Å³. This state has no moments, and no run started with one on the solute.", "On Sc the Al would change the volume by −7.3 Å³, and has 8 Au at 2.90 Å and 6 Sc at 3.34 Å.", "Its binding energy with a vacancy of Au at 3.38 Å is −0.11 eV, so they repel. There the Al, which is on Au, moves 0.02 Å away from the empty site. With other neighbours it is −0.19 eV for Sc at 2.93 Å. Each is counted from the solute and the vacancy in cells of their own, with every cell corrected for its strain. A lone vacancy takes 0.74 eV on Au and 1.36 eV on Sc, in the growth for which the heat of solution is given. A kind that takes over 0.3 eV more than the cheapest is rare, and its binding doesn't count.", "No site between the atoms was calculated. Each cell was relaxed again after the Al, or a lone vacancy's neighbour, had been pushed 0.3 Å off its place, so that no symmetry could hold it. That gained no more than 0.02 eV. A lower form may still have been missed. Zero-point motion and the entropy of vibrations are left out."]}, "run_times": {"this_property": ["Choice of a supercell: 4 s on 16 vCPUs (AMD EPYC).", "r²SCAN single point (2 atoms, 3,456 k-points): 4 s on 4 vCPUs (AMD EPYC).", "r²SCAN single point, 2 runs (2 atoms, 3,456 k-points): 5 s each on 4 vCPUs (AMD EPYC).", "r²SCAN single point, 14 runs: from 20 s (54 atoms, 3×3×3 k-mesh, spin-polarised) to 1.8 min (54 atoms, 128 k-points) on 16 vCPUs (AMD EPYC), summing to 12 min.", "r²SCAN relaxation in a fixed cell, 18 runs (3×3×3 k-mesh): from 13 s (54 atoms, 4 steps) to 2.0 min (53 atoms, 7 steps) on 16 vCPUs (AMD EPYC), summing to 18 min.", "Together these used 8.2 vCPU-hours.", "Its runs, timed or not, include those on the perfect crystal, but not any shared ones behind its elements' energies and its competing phases."]}}